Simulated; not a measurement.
{"formula": "ZnTe", "space_group": "F-43m", "property": "core-level binding energy in X-ray photoemission", "of": {"line": "Zn 2p3/2"}, "method": {"name": "HSE06 without the valence electrons' spin–orbit coupling, with a core electron taken out of one atom in a supercell of 32 atoms, and the valence electrons relaxed (ΔSCF)", "program": "dft", "known_error": "In our tests without moments, this calculation in HSE06 put 15 measured lines of elements past Ti too low by 0.4 to 2.8 eV, so only differences between one element's crystals should be set against measurements."}, "notes": ["The hole leaves the supercell charged. The DFT code adds 0.28 eV for its periodic images, with the electrons' permittivity of 7.8 that it gives in r²SCAN.", "Counted from the valence band's top, an energy tells as much of that top as of the atom's charge, and a spectrum that is counted from the Fermi level would lie higher.", "If the valence band's top is mainly of the p states of Te, spin–orbit coupling would raise it, and the energy with it, by tenths of an eV.", "The energies are the calculation's own, with no measured line to set their scale. In the supercell, the DFT code's search for a lower state of the electrons was off. Satellites, vibrations and surfaces are left out.", "The remaining notes are on the crystal's structure and ground state.", "The gap in r²SCAN+rVV10 is typically 20 to 30% too narrow, by our tests.", "With spin–orbit coupling a gap in r²SCAN+rVV10 is usually too narrow, so it needn't be nearer the real one than the gap without."], "values": {"binding_energy_from_the_valence_band_top_eV": 1018.72, "counted_from": "the valence band's top"}, "structure": {"cell": {"a": 6.082}, "sites": [["Zn", "4a", 0, 0, 0], ["Te", "4c", 0.25, 0.25, 0.25]], "relaxed_in": "r²SCAN+rVV10", "starting_structure": "a calculated one from the Materials Project"}, "ground_state": {"method": "r²SCAN+rVV10", "program": "dft", "energy_above_hull_meV_per_atom": 0, "magnetic_order": "none"}, "notes_on_the_results": {"notes": ["The same calculation in plain r²SCAN gives 1024.27 eV. Part of that difference is the core's own, and alike in all of the element's crystals.", "The remaining notes are on the crystal's structure and ground state.", "The crystal's relaxation began in space group P3_1 with 6 atoms in the primitive cell, and ended within 0.03 Å of the higher symmetry of space group F-43m."]}, "run_times": {"this_property": ["HSE06 single point (2 atoms, 128 k-points): 6 s on 16 vCPUs (AMD EPYC).", "r²SCAN DFPT permittivity and Born charges with their ground state (2 atoms, 7×7×7 k-mesh, 7×7×7 k-mesh for the density and further k-points of its own for the field's response): 9 s on 4 vCPUs (AMD EPYC).", "pydefect, image-charge correction: 1 s on 4 vCPUs (Intel Xeon).", "HSE06 ΔSCF core-level binding energy from a ground state and a spin-polarised core-hole run (32 atoms, 2×2×2 k-mesh): 18 min on 16 vCPUs (AMD EPYC).", "r²SCAN+rVV10 single point (2 atoms, 128 k-points): 4 s on 4 vCPUs (AMD EPYC).", "r²SCAN single point (2 atoms, 128 k-points): 4 s on 4 vCPUs (AMD EPYC).", "r²SCAN ΔSCF core-level binding energy from a ground state and a spin-polarised core-hole run (32 atoms, 2×2×2 k-mesh): 39 s on 16 vCPUs (AMD EPYC).", "Together these used 5.1 vCPU-hours."]}}